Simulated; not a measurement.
{"series": "exchange with a surface group, as a guest atom changes (reaction: PH₃(g) + H* → PH₂* + H₂(g); crystal: Si; face: (001)-2×1; cover of the other sites: H; at a surface Si atom)", "what_changes": "a guest atom", "about": "These values are gathered from the members' own records, and the series may have further members that aren't given here. A pair of members is compared in the methods that have both. The methods disagree on it if two put it in opposite orders, each by more than any stated margin, and it's otherwise too close to tell if one is within that margin. Signs are counted likewise. A percentage is null where the mean size is within the margin. Agreement between methods doesn't show that they're right.", "quantities": [{"quantity": "the barrier from the lowest earlier minimum on the surface to the saddle, in eV", "methods_and_checks": [{"for": ["none", "with one C atom just under the site", "with one Ge atom just under the site"], "about": "Plane-wave PAW DFT on slabs in the DFT code, with no zero-point terms. A learned potential proposed the structures, r²SCAN+rVV10 converged them, and any other method is a single point on those. This sort of step hasn't been checked against measurements. Where 17 of our saddles' energies from the gas were set against experiments, mostly for small molecules on silicon and metals, r²SCAN+rVV10 was off by 0.38 eV on average (70% of their mean size), and too low in 16. On the same structures the error was 0.30 eV (55%) in rev-vdW-DF2, 0.28 eV (51%) in RPBE. RPBE has no dispersion term, so can put a state that dispersion binds, as it does a large adsorbed molecule, far too high. The methods' agreement is therefore also counted without it. A value “on a cluster” is a hybrid's on the slab, corrected to the named method on a cluster that is cut from it, and so isn't independent of that hybrid's."}, {"for": ["with one P atom just under the site"], "about": "Plane-wave PAW DFT on slabs in the DFT code, with no zero-point terms. A learned potential proposed the structures, r²SCAN+rVV10 converged them, and any other method is a single point on those. This sort of step hasn't been checked against measurements. Where 17 of our saddles' energies from the gas were set against experiments, mostly for small molecules on silicon and metals, r²SCAN+rVV10 was off by 0.38 eV on average (70% of their mean size), and too low in 16. On the same structures the error was 0.30 eV (55%) in rev-vdW-DF2, 0.28 eV (51%) in RPBE. RPBE has no dispersion term, so can put a state that dispersion binds, as it does a large adsorbed molecule, far too high. The methods' agreement is therefore also counted without it."}], "members": [{"member": "none", "r²SCAN+rVV10": 2.12, "CCSD(T) on a cluster": 2.57, "HSE06-D3(BJ)": 2.17, "rev-vdW-DF2": 2.04, "RPBE": 2.09, "ωB97M-V": 2.6}, {"member": "with one C atom just under the site", "r²SCAN+rVV10": 2.03, "CCSD(T) on a cluster": 2.4, "HSE06-D3(BJ)": 1.99, "rev-vdW-DF2": 1.96, "RPBE": 2.16, "ωB97M-V": 2.43}, {"member": "with one Ge atom just under the site", "r²SCAN+rVV10": 2.09, "CCSD(T) on a cluster": 2.54, "HSE06-D3(BJ)": 2.14, "rev-vdW-DF2": 2.02, "RPBE": 2.07, "ωB97M-V": 2.57}, {"member": "with one P atom just under the site", "note": "The program warned of one of its states in HSE06-D3(BJ).", "r²SCAN+rVV10": 1.97, "HSE06-D3(BJ)": 2.13, "rev-vdW-DF2": 1.86, "RPBE": 1.78}], "agreement": {"margin": 0.03, "all methods but CCSD(T) on a cluster and RPBE": {"on_each_member's_sign": {"agree": 4, "disagree": 0}, "on_each_pair's_order": {"agree": 3, "disagree": 1, "too_close_to_tell": 2}}, "all methods": {"on_each_member's_sign": {"agree": 4, "disagree": 0}, "on_each_pair's_order": {"agree": 1, "disagree": 3, "too_close_to_tell": 2}}, "HSE06-D3(BJ) against r²SCAN+rVV10": {"on_each_member's_sign": {"agree": 4, "disagree": 0}, "on_each_pair's_order": {"agree": 3, "disagree": 1, "too_close_to_tell": 2}, "mean_difference": 0.055, "mean_absolute_difference_as_percent_of_the_mean_size": 3.7, "mean_absolute_difference_in_changes_between_members_as_percent_of_their_mean_size": 117.6}, "rev-vdW-DF2 against r²SCAN+rVV10": {"on_each_member's_sign": {"agree": 4, "disagree": 0}, "on_each_pair's_order": {"agree": 5, "disagree": 0, "too_close_to_tell": 1}, "mean_difference": -0.0825, "mean_absolute_difference_as_percent_of_the_mean_size": 4.0, "mean_absolute_difference_in_changes_between_members_as_percent_of_their_mean_size": 25.5}, "ωB97M-V against r²SCAN+rVV10": {"on_each_member's_sign": {"agree": 3, "disagree": 0}, "on_each_pair's_order": {"agree": 2, "disagree": 0, "too_close_to_tell": 1}, "mean_difference": 0.453, "mean_absolute_difference_as_percent_of_the_mean_size": 21.8, "mean_absolute_difference_in_changes_between_members_as_percent_of_their_mean_size": 88.9}, "RPBE against r²SCAN+rVV10": {"on_each_member's_sign": {"agree": 4, "disagree": 0}, "on_each_pair's_order": {"agree": 3, "disagree": 2, "too_close_to_tell": 1}, "mean_difference": -0.0275, "mean_absolute_difference_as_percent_of_the_mean_size": 4.5, "mean_absolute_difference_in_changes_between_members_as_percent_of_their_mean_size": 190.2}, "CCSD(T) on a cluster against r²SCAN+rVV10": {"on_each_member's_sign": {"agree": 3, "disagree": 0}, "on_each_pair's_order": {"agree": 2, "disagree": 0, "too_close_to_tell": 1}, "mean_difference": 0.423, "mean_absolute_difference_as_percent_of_the_mean_size": 20.4, "mean_absolute_difference_in_changes_between_members_as_percent_of_their_mean_size": 88.9}}}, {"quantity": "the largest rise on the whole way from the reactants to the products, any desorption included, in eV", "methods_and_checks": [{"for": ["none", "with one C atom just under the site", "with one Ge atom just under the site"], "about": "Plane-wave PAW DFT on slabs in the DFT code, with no zero-point terms. A learned potential proposed the structures, r²SCAN+rVV10 converged them, and any other method is a single point on those. This sort of step hasn't been checked against measurements. Where 17 of our saddles' energies from the gas were set against experiments, mostly for small molecules on silicon and metals, r²SCAN+rVV10 was off by 0.38 eV on average (70% of their mean size), and too low in 16. On the same structures the error was 0.30 eV (55%) in rev-vdW-DF2, 0.28 eV (51%) in RPBE. RPBE has no dispersion term, so can put a state that dispersion binds, as it does a large adsorbed molecule, far too high. The methods' agreement is therefore also counted without it. A value “on a cluster” is a hybrid's on the slab, corrected to the named method on a cluster that is cut from it, and so isn't independent of that hybrid's."}, {"for": ["with one P atom just under the site"], "about": "Plane-wave PAW DFT on slabs in the DFT code, with no zero-point terms. A learned potential proposed the structures, r²SCAN+rVV10 converged them, and any other method is a single point on those. This sort of step hasn't been checked against measurements. Where 17 of our saddles' energies from the gas were set against experiments, mostly for small molecules on silicon and metals, r²SCAN+rVV10 was off by 0.38 eV on average (70% of their mean size), and too low in 16. On the same structures the error was 0.30 eV (55%) in rev-vdW-DF2, 0.28 eV (51%) in RPBE. RPBE has no dispersion term, so can put a state that dispersion binds, as it does a large adsorbed molecule, far too high. The methods' agreement is therefore also counted without it."}], "members": [{"member": "none", "r²SCAN+rVV10": 2.12, "CCSD(T) on a cluster": 2.57, "HSE06-D3(BJ)": 2.17, "rev-vdW-DF2": 2.04, "RPBE": 2.3, "ωB97M-V": 2.6}, {"member": "with one C atom just under the site", "r²SCAN+rVV10": 2.03, "CCSD(T) on a cluster": 2.4, "HSE06-D3(BJ)": 1.99, "rev-vdW-DF2": 1.96, "RPBE": 2.3, "ωB97M-V": 2.43}, {"member": "with one Ge atom just under the site", "r²SCAN+rVV10": 2.09, "CCSD(T) on a cluster": 2.54, "HSE06-D3(BJ)": 2.14, "rev-vdW-DF2": 2.02, "RPBE": 2.27, "ωB97M-V": 2.57}, {"member": "with one P atom just under the site", "note": "The program warned of one of its states in HSE06-D3(BJ).", "r²SCAN+rVV10": 1.97, "HSE06-D3(BJ)": 2.13, "rev-vdW-DF2": 1.86, "RPBE": 1.99}], "agreement": {"margin": 0.03, "all methods but CCSD(T) on a cluster and RPBE": {"on_each_member's_sign": {"agree": 4, "disagree": 0}, "on_each_pair's_order": {"agree": 3, "disagree": 1, "too_close_to_tell": 2}}, "all methods": {"on_each_member's_sign": {"agree": 4, "disagree": 0}, "on_each_pair's_order": {"agree": 1, "disagree": 1, "too_close_to_tell": 4}}, "HSE06-D3(BJ) against r²SCAN+rVV10": {"on_each_member's_sign": {"agree": 4, "disagree": 0}, "on_each_pair's_order": {"agree": 3, "disagree": 1, "too_close_to_tell": 2}, "mean_difference": 0.055, "mean_absolute_difference_as_percent_of_the_mean_size": 3.7, "mean_absolute_difference_in_changes_between_members_as_percent_of_their_mean_size": 117.6}, "rev-vdW-DF2 against r²SCAN+rVV10": {"on_each_member's_sign": {"agree": 4, "disagree": 0}, "on_each_pair's_order": {"agree": 5, "disagree": 0, "too_close_to_tell": 1}, "mean_difference": -0.0825, "mean_absolute_difference_as_percent_of_the_mean_size": 4.0, "mean_absolute_difference_in_changes_between_members_as_percent_of_their_mean_size": 25.5}, "ωB97M-V against r²SCAN+rVV10": {"on_each_member's_sign": {"agree": 3, "disagree": 0}, "on_each_pair's_order": {"agree": 2, "disagree": 0, "too_close_to_tell": 1}, "mean_difference": 0.453, "mean_absolute_difference_as_percent_of_the_mean_size": 21.8, "mean_absolute_difference_in_changes_between_members_as_percent_of_their_mean_size": 88.9}, "RPBE against r²SCAN+rVV10": {"on_each_member's_sign": {"agree": 4, "disagree": 0}, "on_each_pair's_order": {"agree": 3, "disagree": 0, "too_close_to_tell": 3}, "mean_difference": 0.162, "mean_absolute_difference_as_percent_of_the_mean_size": 7.9, "mean_absolute_difference_in_changes_between_members_as_percent_of_their_mean_size": 147.1}, "CCSD(T) on a cluster against r²SCAN+rVV10": {"on_each_member's_sign": {"agree": 3, "disagree": 0}, "on_each_pair's_order": {"agree": 2, "disagree": 0, "too_close_to_tell": 1}, "mean_difference": 0.423, "mean_absolute_difference_as_percent_of_the_mean_size": 20.4, "mean_absolute_difference_in_changes_between_members_as_percent_of_their_mean_size": 88.9}}}, {"quantity": "the saddle's energy from the gas, in eV", "methods_and_checks": [{"for": ["none", "with one C atom just under the site", "with one Ge atom just under the site"], "about": "Plane-wave PAW DFT on slabs in the DFT code, with no zero-point terms. A learned potential proposed the structures, r²SCAN+rVV10 converged them, and any other method is a single point on those. This sort of step hasn't been checked against measurements. Where 17 of our saddles' energies from the gas were set against experiments, mostly for small molecules on silicon and metals, r²SCAN+rVV10 was off by 0.38 eV on average (70% of their mean size), and too low in 16. On the same structures the error was 0.30 eV (55%) in rev-vdW-DF2, 0.28 eV (51%) in RPBE. RPBE has no dispersion term, so can put a state that dispersion binds, as it does a large adsorbed molecule, far too high. The methods' agreement is therefore also counted without it. A value “on a cluster” is a hybrid's on the slab, corrected to the named method on a cluster that is cut from it, and so isn't independent of that hybrid's."}, {"for": ["with one P atom just under the site"], "about": "Plane-wave PAW DFT on slabs in the DFT code, with no zero-point terms. A learned potential proposed the structures, r²SCAN+rVV10 converged them, and any other method is a single point on those. This sort of step hasn't been checked against measurements. Where 17 of our saddles' energies from the gas were set against experiments, mostly for small molecules on silicon and metals, r²SCAN+rVV10 was off by 0.38 eV on average (70% of their mean size), and too low in 16. On the same structures the error was 0.30 eV (55%) in rev-vdW-DF2, 0.28 eV (51%) in RPBE. RPBE has no dispersion term, so can put a state that dispersion binds, as it does a large adsorbed molecule, far too high. The methods' agreement is therefore also counted without it."}], "members": [{"member": "none", "r²SCAN+rVV10": 1.92, "CCSD(T) on a cluster": 2.29, "HSE06-D3(BJ)": 1.86, "rev-vdW-DF2": 1.84, "RPBE": 2.3, "ωB97M-V": 2.31}, {"member": "with one C atom just under the site", "r²SCAN+rVV10": 1.82, "CCSD(T) on a cluster": 2.15, "HSE06-D3(BJ)": 1.71, "rev-vdW-DF2": 1.76, "RPBE": 2.3, "ωB97M-V": 2.16}, {"member": "with one Ge atom just under the site", "r²SCAN+rVV10": 1.89, "CCSD(T) on a cluster": 2.26, "HSE06-D3(BJ)": 1.82, "rev-vdW-DF2": 1.81, "RPBE": 2.27, "ωB97M-V": 2.29}, {"member": "with one P atom just under the site", "note": "The program warned of one of its states in HSE06-D3(BJ).", "r²SCAN+rVV10": 1.75, "HSE06-D3(BJ)": 1.8, "rev-vdW-DF2": 1.64, "RPBE": 1.99}], "agreement": {"margin": 0.03, "all methods but CCSD(T) on a cluster and RPBE": {"on_each_member's_sign": {"agree": 4, "disagree": 0}, "on_each_pair's_order": {"agree": 3, "disagree": 1, "too_close_to_tell": 2}}, "all methods": {"on_each_member's_sign": {"agree": 4, "disagree": 0}, "on_each_pair's_order": {"agree": 1, "disagree": 1, "too_close_to_tell": 4}}, "HSE06-D3(BJ) against r²SCAN+rVV10": {"on_each_member's_sign": {"agree": 4, "disagree": 0}, "on_each_pair's_order": {"agree": 3, "disagree": 1, "too_close_to_tell": 2}, "mean_difference": -0.0475, "mean_absolute_difference_as_percent_of_the_mean_size": 3.9, "mean_absolute_difference_in_changes_between_members_as_percent_of_their_mean_size": 84.5}, "rev-vdW-DF2 against r²SCAN+rVV10": {"on_each_member's_sign": {"agree": 4, "disagree": 0}, "on_each_pair's_order": {"agree": 5, "disagree": 0, "too_close_to_tell": 1}, "mean_difference": -0.0825, "mean_absolute_difference_as_percent_of_the_mean_size": 4.5, "mean_absolute_difference_in_changes_between_members_as_percent_of_their_mean_size": 25.9}, "ωB97M-V against r²SCAN+rVV10": {"on_each_member's_sign": {"agree": 3, "disagree": 0}, "on_each_pair's_order": {"agree": 2, "disagree": 0, "too_close_to_tell": 1}, "mean_difference": 0.377, "mean_absolute_difference_as_percent_of_the_mean_size": 20.1, "mean_absolute_difference_in_changes_between_members_as_percent_of_their_mean_size": 60.0}, "RPBE against r²SCAN+rVV10": {"on_each_member's_sign": {"agree": 4, "disagree": 0}, "on_each_pair's_order": {"agree": 3, "disagree": 0, "too_close_to_tell": 3}, "mean_difference": 0.37, "mean_absolute_difference_as_percent_of_the_mean_size": 20.1, "mean_absolute_difference_in_changes_between_members_as_percent_of_their_mean_size": 124.1}, "CCSD(T) on a cluster against r²SCAN+rVV10": {"on_each_member's_sign": {"agree": 3, "disagree": 0}, "on_each_pair's_order": {"agree": 2, "disagree": 0, "too_close_to_tell": 1}, "mean_difference": 0.357, "mean_absolute_difference_as_percent_of_the_mean_size": 19.0, "mean_absolute_difference_in_changes_between_members_as_percent_of_their_mean_size": 40.0}}}, {"quantity": "the adsorption energy, in eV", "methods_and_checks": [{"for": ["none", "with one C atom just under the site", "with one Ge atom just under the site"], "about": "Plane-wave PAW DFT on slabs in the DFT code, with no zero-point terms. A learned potential proposed the structures, r²SCAN+rVV10 converged them, and any other method is a single point on those. This sort of step hasn't been checked against measurements. Where 17 of our saddles' energies from the gas were set against experiments, mostly for small molecules on silicon and metals, r²SCAN+rVV10 was off by 0.38 eV on average (70% of their mean size), and too low in 16. On the same structures the error was 0.30 eV (55%) in rev-vdW-DF2, 0.28 eV (51%) in RPBE. RPBE has no dispersion term, so can put a state that dispersion binds, as it does a large adsorbed molecule, far too high. The methods' agreement is therefore also counted without it. A value “on a cluster” is a hybrid's on the slab, corrected to the named method on a cluster that is cut from it, and so isn't independent of that hybrid's."}, {"for": ["with one P atom just under the site"], "about": "Plane-wave PAW DFT on slabs in the DFT code, with no zero-point terms. A learned potential proposed the structures, r²SCAN+rVV10 converged them, and any other method is a single point on those. This sort of step hasn't been checked against measurements. Where 17 of our saddles' energies from the gas were set against experiments, mostly for small molecules on silicon and metals, r²SCAN+rVV10 was off by 0.38 eV on average (70% of their mean size), and too low in 16. On the same structures the error was 0.30 eV (55%) in rev-vdW-DF2, 0.28 eV (51%) in RPBE. RPBE has no dispersion term, so can put a state that dispersion binds, as it does a large adsorbed molecule, far too high. The methods' agreement is therefore also counted without it."}], "members": [{"member": "none", "r²SCAN+rVV10": -0.2, "CCSD(T) on a cluster": -0.28, "HSE06-D3(BJ)": -0.31, "rev-vdW-DF2": -0.21, "RPBE": 0.21, "ωB97M-V": -0.29}, {"member": "with one C atom just under the site", "r²SCAN+rVV10": -0.2, "CCSD(T) on a cluster": -0.25, "HSE06-D3(BJ)": -0.28, "rev-vdW-DF2": -0.2, "RPBE": 0.14, "ωB97M-V": -0.27}, {"member": "with one Ge atom just under the site", "r²SCAN+rVV10": -0.2, "CCSD(T) on a cluster": -0.28, "HSE06-D3(BJ)": -0.31, "rev-vdW-DF2": -0.21, "RPBE": 0.2, "ωB97M-V": -0.28}, {"member": "with one P atom just under the site", "note": "The program warned of one of its states in HSE06-D3(BJ).", "r²SCAN+rVV10": -0.22, "HSE06-D3(BJ)": -0.33, "rev-vdW-DF2": -0.22, "RPBE": 0.2}], "agreement": {"margin": 0.03, "all methods but CCSD(T) on a cluster and RPBE": {"on_each_member's_sign": {"agree": 4, "disagree": 0}, "on_each_pair's_order": {"agree": 0, "disagree": 0, "too_close_to_tell": 6}}, "all methods": {"on_each_member's_sign": {"agree": 0, "disagree": 4}, "on_each_pair's_order": {"agree": 0, "disagree": 1, "too_close_to_tell": 5}}, "HSE06-D3(BJ) against r²SCAN+rVV10": {"on_each_member's_sign": {"agree": 4, "disagree": 0}, "on_each_pair's_order": {"agree": 0, "disagree": 0, "too_close_to_tell": 6}, "mean_difference": -0.103, "mean_absolute_difference_as_percent_of_the_mean_size": 50.0, "mean_absolute_difference_in_changes_between_members_as_percent_of_their_mean_size": null}, "rev-vdW-DF2 against r²SCAN+rVV10": {"on_each_member's_sign": {"agree": 4, "disagree": 0}, "on_each_pair's_order": {"agree": 0, "disagree": 0, "too_close_to_tell": 6}, "mean_difference": -0.005, "mean_absolute_difference_as_percent_of_the_mean_size": 2.4, "mean_absolute_difference_in_changes_between_members_as_percent_of_their_mean_size": null}, "ωB97M-V against r²SCAN+rVV10": {"on_each_member's_sign": {"agree": 3, "disagree": 0}, "on_each_pair's_order": {"agree": 0, "disagree": 0, "too_close_to_tell": 3}, "mean_difference": -0.08, "mean_absolute_difference_as_percent_of_the_mean_size": 40.0, "mean_absolute_difference_in_changes_between_members_as_percent_of_their_mean_size": null}, "RPBE against r²SCAN+rVV10": {"on_each_member's_sign": {"agree": 0, "disagree": 4}, "on_each_pair's_order": {"agree": 0, "disagree": 0, "too_close_to_tell": 6}, "mean_difference": 0.393, "mean_absolute_difference_as_percent_of_the_mean_size": 191.5, "mean_absolute_difference_in_changes_between_members_as_percent_of_their_mean_size": null}, "CCSD(T) on a cluster against r²SCAN+rVV10": {"on_each_member's_sign": {"agree": 3, "disagree": 0}, "on_each_pair's_order": {"agree": 0, "disagree": 0, "too_close_to_tell": 3}, "mean_difference": -0.07, "mean_absolute_difference_as_percent_of_the_mean_size": 35.0, "mean_absolute_difference_in_changes_between_members_as_percent_of_their_mean_size": null}}}, {"quantity": "the reaction energy, in eV", "methods_and_checks": [{"for": ["none", "with one C atom just under the site", "with one Ge atom just under the site"], "about": "Plane-wave PAW DFT on slabs in the DFT code, with no zero-point terms. A learned potential proposed the structures, r²SCAN+rVV10 converged them, and any other method is a single point on those. This sort of step hasn't been checked against measurements. Where 17 of our saddles' energies from the gas were set against experiments, mostly for small molecules on silicon and metals, r²SCAN+rVV10 was off by 0.38 eV on average (70% of their mean size), and too low in 16. On the same structures the error was 0.30 eV (55%) in rev-vdW-DF2, 0.28 eV (51%) in RPBE. RPBE has no dispersion term, so can put a state that dispersion binds, as it does a large adsorbed molecule, far too high. The methods' agreement is therefore also counted without it. A value “on a cluster” is a hybrid's on the slab, corrected to the named method on a cluster that is cut from it, and so isn't independent of that hybrid's."}, {"for": ["with one P atom just under the site"], "about": "Plane-wave PAW DFT on slabs in the DFT code, with no zero-point terms. A learned potential proposed the structures, r²SCAN+rVV10 converged them, and any other method is a single point on those. This sort of step hasn't been checked against measurements. Where 17 of our saddles' energies from the gas were set against experiments, mostly for small molecules on silicon and metals, r²SCAN+rVV10 was off by 0.38 eV on average (70% of their mean size), and too low in 16. On the same structures the error was 0.30 eV (55%) in rev-vdW-DF2, 0.28 eV (51%) in RPBE. RPBE has no dispersion term, so can put a state that dispersion binds, as it does a large adsorbed molecule, far too high. The methods' agreement is therefore also counted without it."}], "members": [{"member": "none", "r²SCAN+rVV10": -0.27, "CCSD(T) on a cluster": -0.24, "HSE06-D3(BJ)": -0.35, "rev-vdW-DF2": -0.31, "RPBE": -0.05, "ωB97M-V": -0.21}, {"member": "with one C atom just under the site", "r²SCAN+rVV10": -0.23, "CCSD(T) on a cluster": -0.21, "HSE06-D3(BJ)": -0.32, "rev-vdW-DF2": -0.26, "RPBE": 0.05, "ωB97M-V": -0.18}, {"member": "with one Ge atom just under the site", "r²SCAN+rVV10": -0.28, "CCSD(T) on a cluster": -0.24, "HSE06-D3(BJ)": -0.35, "rev-vdW-DF2": -0.31, "RPBE": -0.06, "ωB97M-V": -0.21}, {"member": "with one P atom just under the site", "note": "The program warned of one of its states in HSE06-D3(BJ).", "r²SCAN+rVV10": -0.29, "HSE06-D3(BJ)": -0.37, "rev-vdW-DF2": -0.32, "RPBE": -0.03}], "agreement": {"margin": 0.03, "all methods but CCSD(T) on a cluster and RPBE": {"on_each_member's_sign": {"agree": 4, "disagree": 0}, "on_each_pair's_order": {"agree": 1, "disagree": 0, "too_close_to_tell": 5}}, "all methods": {"on_each_member's_sign": {"agree": 2, "disagree": 1, "too_close_to_tell": 1}, "on_each_pair's_order": {"agree": 1, "disagree": 0, "too_close_to_tell": 5}}, "HSE06-D3(BJ) against r²SCAN+rVV10": {"on_each_member's_sign": {"agree": 4, "disagree": 0}, "on_each_pair's_order": {"agree": 1, "disagree": 0, "too_close_to_tell": 5}, "mean_difference": -0.08, "mean_absolute_difference_as_percent_of_the_mean_size": 29.9, "mean_absolute_difference_in_changes_between_members_as_percent_of_their_mean_size": 31.6}, "rev-vdW-DF2 against r²SCAN+rVV10": {"on_each_member's_sign": {"agree": 4, "disagree": 0}, "on_each_pair's_order": {"agree": 3, "disagree": 0, "too_close_to_tell": 3}, "mean_difference": -0.0325, "mean_absolute_difference_as_percent_of_the_mean_size": 12.1, "mean_absolute_difference_in_changes_between_members_as_percent_of_their_mean_size": 15.8}, "ωB97M-V against r²SCAN+rVV10": {"on_each_member's_sign": {"agree": 3, "disagree": 0}, "on_each_pair's_order": {"agree": 0, "disagree": 0, "too_close_to_tell": 3}, "mean_difference": 0.06, "mean_absolute_difference_as_percent_of_the_mean_size": 23.1, "mean_absolute_difference_in_changes_between_members_as_percent_of_their_mean_size": 40.0}, "RPBE against r²SCAN+rVV10": {"on_each_member's_sign": {"agree": 2, "disagree": 1, "too_close_to_tell": 1}, "on_each_pair's_order": {"agree": 3, "disagree": 0, "too_close_to_tell": 3}, "mean_difference": 0.245, "mean_absolute_difference_as_percent_of_the_mean_size": 91.6, "mean_absolute_difference_in_changes_between_members_as_percent_of_their_mean_size": 115.8}, "CCSD(T) on a cluster against r²SCAN+rVV10": {"on_each_member's_sign": {"agree": 3, "disagree": 0}, "on_each_pair's_order": {"agree": 0, "disagree": 0, "too_close_to_tell": 3}, "mean_difference": 0.03, "mean_absolute_difference_as_percent_of_the_mean_size": 11.5, "mean_absolute_difference_in_changes_between_members_as_percent_of_their_mean_size": 40.0}}}]}